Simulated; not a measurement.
{"formula": "Na5Ce3Te8", "space_group": "R-3m", "property": "Bader charges", "method": {"name": "r²SCAN+rVV10, with Bader's analysis of the density", "program": "our DFT code", "known_error": "In our tests on over 100 crystals, our DFT code's and VASP's mean charges of an element differed by 0.01 e in the median, and by about 0.3 e at most, in perchlorates, where our DFT code's match a calculation with all the electrons."}, "notes": ["A Bader charge is not an oxidation state: in a salt it's usually smaller, and in an alloy it also counts how the atoms share the space.", "Our own script averages the atoms' charges, and gives any maximum of the density on a bond between two like atoms of a non-metal or metalloid to those atoms.", "Electrons between the atoms, as in an electride, count as an atom's unless the density has a maximum there.", "The values leave out spin–orbit coupling.", "The remaining notes are on the crystal's structure and ground state.", "r²SCAN leaves the 4f electron of trivalent Ce at the Fermi level, which can make an insulator a metal. A partly filled 4f shell has several states in r²SCAN, and a calculation can end in one that is up to 0.1 eV per atom above the lowest.", "r²SCAN+rVV10 can give a metal moments that are too large, or that the real one lacks, and can choose the wrong order."], "caution": "The crystal's structure or ground state is in some doubt; see the notes after the results.", "values": {"mean_charges_e": {"Na": 0.85, "Ce": 1.72, "Te": -1.18}, "mean_basin_volumes_Å3": {"Na": 10.1, "Ce": 21.7, "Te": 50.1}}, "structure": {"cell": {"a": 9.029, "c": 21.942}, "sites": [["Na", "3a", 0, 0, 0], ["Na", "3b", 0, 0, 0.5], ["Na", "9d", 0.5, 0, 0.5], ["Ce", "9e", 0.5, 0, 0], ["Te", "6c", 0, 0, 0.2525], ["Te", "18h", 0.1622, 0.8378, 0.5878]], "relaxed_in": "r²SCAN+rVV10", "starting_structure": "a calculated one from the Alexandria database"}, "ground_state": {"method": "r²SCAN+rVV10", "program": "our DFT code", "energy_above_hull_meV_per_atom": 41, "magnetic_order": "antiferromagnetic"}, "notes_on_the_results": {"notes": ["The remaining notes are on the crystal's structure and ground state.", "In its magnetic order, a distortion shifts atoms by up to 0.03 Å, which is averaged out in the structure that is given."]}, "run_times": {"this_property": ["Our DFT code, r²SCAN+rVV10 single point with Bader charges (32 atoms, 108 k-points, spin-polarised): 8.3 min on 16 vCPUs (AMD EPYC)."]}}